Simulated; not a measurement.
{"formula": "KSr(BH4)3", "space_group": "Pna2_1", "property": "infrared spectrum", "method": {"name": "r²SCAN, from the harmonic vibrations at Γ and the Born charges", "program": "dft", "known_error": "In our tests of r²SCAN on 200 measured infrared and Raman lines of 41 crystals, half of the frequencies were within 1.6% and nine in ten within 7%, soft ones worst, but no intensity was compared with a measurement."}, "notes": ["By symmetry, the optical modes are 51A2, seen in Raman spectra alone; and 50A1 + 50B1 + 50B2, seen in both Raman and infrared spectra.", "Only a few kinds of bond are examined in naming a mode's motion, so it may also stretch others.", "The lines are at their harmonic, transverse frequencies. Stability away from Γ wasn't calculated. Intensities are areas, averaged over directions and for a mole of the formula as it's written. A relative one has the largest as 100, and is null where symmetry forbids the line. Brackets give the direction of the field that is absorbed. Only the main shares of the kinetic energy are given.", "The remaining notes are on the crystal's structure and ground state.", "The gap in r²SCAN is typically 20 to 30% too narrow, by our tests."], "caution": "Some of these results are doubtful; see the notes after them.", "structure": {"cell": {"a": 8.133, "b": 8.059, "c": 11.247}, "sites": [["K", "4a", 0.025, 0.0084, -0.0176], ["Sr", "4a", 0.0312, 0.4959, 0.2523], ["B", "4a", 0.0594, 0.3961, 0.5138], ["B", "4a", 0.1522, 0.8282, 0.7066], ["B", "4a", 0.2536, 0.7823, 0.3169], ["H", "4a", 0.0004, 0.7059, 0.0811], ["H", "4a", 0.0509, 0.5163, -0.0248], ["H", "4a", 0.0111, 0.8015, 0.6759], ["H", "4a", 0.2077, 0.7433, 0.2178], ["H", "4a", 0.1811, 0.7066, 0.395], ["H", "4a", 0.1525, 0.9516, 0.7691], ["H", "4a", 0.1329, 0.3231, 0.435], ["H", "4a", 0.1565, 0.483, 0.5687], ["H", "4a", 0.1005, 0.2495, 0.8249], ["H", "4a", 0.2312, 0.9313, 0.3293], ["H", "4a", 0.2627, 0.3525, 0.1186], ["H", "4a", 0.2904, 0.2116, 0.262]], "relaxed_in": "r²SCAN", "starting_structure": "a calculated one from the Materials Project"}, "values": {"infrared_active_lines": 150, "strongest_line_cm-1": 2391, "its_intensity_km_per_mol": 687, "total_intensity_km_per_mol": 5595, "highest_polar_longitudinal_frequency_cm-1": 2451, "lines": [{"frequency_cm-1": 40, "symmetry": "A2", "relative_intensity": null, "raman_active": true, "kinetic_energy": "K 43%, Sr 31%, B 15%"}, {"frequency_cm-1": 47, "symmetry": "A1 (∥ c)", "relative_intensity": 0, "raman_active": true, "kinetic_energy": "Sr 56%, B 19%, K 15%"}, {"frequency_cm-1": 48, "symmetry": "B2 (∥ b)", "relative_intensity": 0, "raman_active": true, "kinetic_energy": "K 60%, Sr 27%"}, {"frequency_cm-1": 55, "symmetry": "B1 (∥ a)", "relative_intensity": 0, "raman_active": true, "kinetic_energy": "K 59%, Sr 26%"}, {"frequency_cm-1": 58, "symmetry": "A1 (∥ c)", "relative_intensity": 0, "raman_active": true, "kinetic_energy": "K 60%, B 21%, H 15%"}, {"frequency_cm-1": 59, "symmetry": "A2", "relative_intensity": null, "raman_active": true, "kinetic_energy": "Sr 43%, K 38%"}, {"frequency_cm-1": 65, "symmetry": "A2", "relative_intensity": null, "raman_active": true, "kinetic_energy": "Sr 32%, K 28%, B 23%"}, {"frequency_cm-1": 69, "symmetry": "B1 (∥ a)", "relative_intensity": 3, "raman_active": true, "kinetic_energy": "K 60%, Sr 17%"}, {"frequency_cm-1": 71, "symmetry": "B2 (∥ b)", "relative_intensity": 0, "raman_active": true, "kinetic_energy": "K 43%, H 25%, Sr 24%"}, {"frequency_cm-1": 74, "symmetry": "A2", "relative_intensity": null, "raman_active": true, "kinetic_energy": "Sr 52%, K 30%"}, {"frequency_cm-1": 76, "symmetry": "A1 (∥ c)", "relative_intensity": 0, "raman_active": true, "kinetic_energy": "K 50%, Sr 23%, B 16%"}, {"frequency_cm-1": 79, "symmetry": "A2", "relative_intensity": null, "raman_active": true, "kinetic_energy": "K 79%"}, {"frequency_cm-1": 80, "symmetry": "B1 (∥ a)", "relative_intensity": 0, "raman_active": true, "kinetic_energy": "K 47%, Sr 20%, H 17%"}, {"frequency_cm-1": 81, "symmetry": "B2 (∥ b)", "relative_intensity": 0, "raman_active": true, "kinetic_energy": "K 57%, Sr 26%"}, {"frequency_cm-1": 86, "symmetry": "A2", "relative_intensity": null, "raman_active": true, "kinetic_energy": "Sr 41%, K 28%, B 17%"}, {"frequency_cm-1": 89, "symmetry": "B1 (∥ a)", "relative_intensity": 0, "raman_active": true, "kinetic_energy": "Sr 46%, B 22%, K 19%"}, {"frequency_cm-1": 91, "symmetry": "A1 (∥ c)", "relative_intensity": 0, "raman_active": true, "kinetic_energy": "K 80%"}, {"frequency_cm-1": 91, "symmetry": "B2 (∥ b)", "relative_intensity": 5, "raman_active": true, "kinetic_energy": "K 67%, Sr 21%"}, {"frequency_cm-1": 94, "symmetry": "A1 (∥ c)", "relative_intensity": 1, "raman_active": true, "kinetic_energy": "Sr 31%, B 29%, K 25%"}, {"frequency_cm-1": 100, "symmetry": "B2 (∥ b)", "relative_intensity": 0, "raman_active": true, "kinetic_energy": "Sr 50%, H 20%, B 17%"}, {"frequency_cm-1": 103, "symmetry": "B1 (∥ a)", "relative_intensity": 2, "raman_active": true, "kinetic_energy": "B 39%, H 25%, K 25%"}, {"frequency_cm-1": 111, "symmetry": "A2", "relative_intensity": null, "raman_active": true, "kinetic_energy": "B 34%, Sr 27%, K 23%"}, {"frequency_cm-1": 112, "symmetry": "A1 (∥ c)", "relative_intensity": 3, "raman_active": true, "kinetic_energy": "Sr 55%, K 18%, B 16%"}, {"frequency_cm-1": 121, "symmetry": "B1 (∥ a)", "relative_intensity": 0, "raman_active": true, "kinetic_energy": "K 36%, Sr 32%, B 19%"}, {"frequency_cm-1": 128, "symmetry": "A1 (∥ c)", "relative_intensity": 8, "raman_active": true, "kinetic_energy": "H 44%, B 30%"}, {"frequency_cm-1": 131, "symmetry": "B2 (∥ b)", "relative_intensity": 0, "raman_active": true, "kinetic_energy": "H 54%, B 38%"}, {"frequency_cm-1": 134, "symmetry": "A1 (∥ c)", "relative_intensity": 0, "raman_active": true, "kinetic_energy": "B 58%, H 29%", "motion": "shifts BH₄ groups"}, {"frequency_cm-1": 134, "symmetry": "B1 (∥ a)", "relative_intensity": 2, "raman_active": true, "kinetic_energy": "B 47%, H 33%, Sr 17%", "motion": "shifts BH₄ groups"}, {"frequency_cm-1": 135, "symmetry": "A2", "relative_intensity": null, "raman_active": true, "kinetic_energy": "H 74%", "motion": "turns BH₄ groups"}, {"frequency_cm-1": 143, "symmetry": "A2", "relative_intensity": null, "raman_active": true, "kinetic_energy": "H 39%, B 36%, Sr 18%"}, {"frequency_cm-1": 143, "symmetry": "B2 (∥ b)", "relative_intensity": 5, "raman_active": true, "kinetic_energy": "B 46%, H 42%", "motion": "shifts BH₄ groups"}, {"frequency_cm-1": 145, "symmetry": "B1 (∥ a)", "relative_intensity": 15, "raman_active": true, "kinetic_energy": "B 52%, H 31%", "motion": "shifts BH₄ groups"}, {"frequency_cm-1": 148, "symmetry": "A1 (∥ c)", "relative_intensity": 11, "raman_active": true, "kinetic_energy": "B 56%, H 25%, Sr 18%", "motion": "shifts BH₄ groups"}, {"frequency_cm-1": 156, "symmetry": "B2 (∥ b)", "relative_intensity": 0, "raman_active": true, "kinetic_energy": "Sr 42%, H 27%, B 17%"}, {"frequency_cm-1": 157, "symmetry": "A2", "relative_intensity": null, "raman_active": true, "kinetic_energy": "B 47%, H 45%", "motion": "shifts BH₄ groups"}, {"frequency_cm-1": 161, "symmetry": "B1 (∥ a)", "relative_intensity": 4, "raman_active": true, "kinetic_energy": "H 55%, Sr 24%"}, {"frequency_cm-1": 163, "symmetry": "B2 (∥ b)", "relative_intensity": 3, "raman_active": true, "kinetic_energy": "H 51%, B 30%, Sr 16%"}, {"frequency_cm-1": 166, "symmetry": "A1 (∥ c)", "relative_intensity": 0, "raman_active": true, "kinetic_energy": "H 54%, B 40%"}, {"frequency_cm-1": 176, "symmetry": "B1 (∥ a)", "relative_intensity": 1, "raman_active": true, "kinetic_energy": "B 54%, H 42%", "motion": "shifts BH₄ groups"}, {"frequency_cm-1": 179, "symmetry": "B2 (∥ b)", "relative_intensity": 0, "raman_active": true, "kinetic_energy": "B 65%, H 30%", "motion": "shifts BH₄ groups"}, {"frequency_cm-1": 182, "symmetry": "A2", "relative_intensity": null, "raman_active": true, "kinetic_energy": "B 52%, H 36%", "motion": "shifts BH₄ groups"}, {"frequency_cm-1": 185, "symmetry": "A1 (∥ c)", "relative_intensity": 0, "raman_active": true, "kinetic_energy": "H 82%", "motion": "turns BH₄ groups"}, {"frequency_cm-1": 190, "symmetry": "B1 (∥ a)", "relative_intensity": 4, "raman_active": true, "kinetic_energy": "B 44%, H 39%", "motion": "shifts BH₄ groups"}, {"frequency_cm-1": 190, "symmetry": "B2 (∥ b)", "relative_intensity": 11, "raman_active": true, "kinetic_energy": "H 47%, B 41%"}, {"frequency_cm-1": 192, "symmetry": "A2", "relative_intensity": null, "raman_active": true, "kinetic_energy": "H 65%, B 28%"}, {"frequency_cm-1": 200, "symmetry": "A1 (∥ c)", "relative_intensity": 10, "raman_active": true, "kinetic_energy": "B 59%, H 29%", "motion": "shifts BH₄ groups"}, {"frequency_cm-1": 202, "symmetry": "B2 (∥ b)", "relative_intensity": 13, "raman_active": true, "kinetic_energy": "H 60%, B 32%"}, {"frequency_cm-1": 203, "symmetry": "A2", "relative_intensity": null, "raman_active": true, "kinetic_energy": "H 55%, B 39%"}, {"frequency_cm-1": 206, "symmetry": "B1 (∥ a)", "relative_intensity": 0, "raman_active": true, "kinetic_energy": "H 58%, B 30%"}, {"frequency_cm-1": 207, "symmetry": "B2 (∥ b)", "relative_intensity": 0, "raman_active": true, "kinetic_energy": "H 58%, B 37%"}, {"frequency_cm-1": 217, "symmetry": "A1 (∥ c)", "relative_intensity": 2, "raman_active": true, "kinetic_energy": "B 59%, H 39%", "motion": "shifts BH₄ groups"}, {"frequency_cm-1": 220, "symmetry": "B1 (∥ a)", "relative_intensity": 2, "raman_active": true, "kinetic_energy": "B 58%, H 29%", "motion": "shifts BH₄ groups"}, {"frequency_cm-1": 220, "symmetry": "A2", "relative_intensity": null, "raman_active": true, "kinetic_energy": "H 54%, B 45%", "motion": "shifts BH₄ groups"}, {"frequency_cm-1": 230, "symmetry": "B2 (∥ b)", "relative_intensity": 0, "raman_active": true, "kinetic_energy": "B 72%, H 25%", "motion": "shifts BH₄ groups"}, {"frequency_cm-1": 239, "symmetry": "A2", "relative_intensity": null, "raman_active": true, "kinetic_energy": "B 72%, H 26%", "motion": "shifts BH₄ groups"}, {"frequency_cm-1": 244, "symmetry": "A1 (∥ c)", "relative_intensity": 0, "raman_active": true, "kinetic_energy": "H 95%", "motion": "turns BH₄ groups"}, {"frequency_cm-1": 246, "symmetry": "B1 (∥ a)", "relative_intensity": 2, "raman_active": true, "kinetic_energy": "H 80%, B 19%", "motion": "turns BH₄ groups"}, {"frequency_cm-1": 248, "symmetry": "B1 (∥ a)", "relative_intensity": 4, "raman_active": true, "kinetic_energy": "B 54%, H 43%", "motion": "shifts BH₄ groups"}, {"frequency_cm-1": 253, "symmetry": "A1 (∥ c)", "relative_intensity": 0, "raman_active": true, "kinetic_energy": "B 68%, H 29%", "motion": "shifts BH₄ groups"}, {"frequency_cm-1": 254, "symmetry": "B2 (∥ b)", "relative_intensity": 0, "raman_active": true, "kinetic_energy": "B 60%, H 38%", "motion": "shifts BH₄ groups"}, {"frequency_cm-1": 264, "symmetry": "A2", "relative_intensity": null, "raman_active": true, "kinetic_energy": "B 64%, H 32%", "motion": "shifts BH₄ groups"}, {"frequency_cm-1": 269, "symmetry": "A1 (∥ c)", "relative_intensity": 10, "raman_active": true, "kinetic_energy": "B 64%, H 33%", "motion": "shifts BH₄ groups"}, {"frequency_cm-1": 286, "symmetry": "A2", "relative_intensity": null, "raman_active": true, "kinetic_energy": "B 68%, H 29%", "motion": "shifts BH₄ groups"}, {"frequency_cm-1": 290, "symmetry": "B2 (∥ b)", "relative_intensity": 9, "raman_active": true, "kinetic_energy": "B 69%, H 27%", "motion": "shifts BH₄ groups"}, {"frequency_cm-1": 294, "symmetry": "B1 (∥ a)", "relative_intensity": 13, "raman_active": true, "kinetic_energy": "B 66%, H 31%", "motion": "shifts BH₄ groups"}, {"frequency_cm-1": 295, "symmetry": "A1 (∥ c)", "relative_intensity": 0, "raman_active": true, "kinetic_energy": "B 67%, H 29%", "motion": "shifts BH₄ groups"}, {"frequency_cm-1": 297, "symmetry": "B1 (∥ a)", "relative_intensity": 0, "raman_active": true, "kinetic_energy": "B 61%, H 36%", "motion": "shifts BH₄ groups"}, {"frequency_cm-1": 326, "symmetry": "A2", "relative_intensity": null, "raman_active": true, "kinetic_energy": "H 60%, B 40%"}, {"frequency_cm-1": 327, "symmetry": "A1 (∥ c)", "relative_intensity": 1, "raman_active": true, "kinetic_energy": "H 90%", "motion": "turns BH₄ groups"}, {"frequency_cm-1": 332, "symmetry": "B1 (∥ a)", "relative_intensity": 2, "raman_active": true, "kinetic_energy": "H 86%", "motion": "turns BH₄ groups"}, {"frequency_cm-1": 333, "symmetry": "B2 (∥ b)", "relative_intensity": 0, "raman_active": true, "kinetic_energy": "H 93%", "motion": "turns BH₄ groups"}, {"frequency_cm-1": 340, "symmetry": "A2", "relative_intensity": null, "raman_active": true, "kinetic_energy": "H 61%, B 38%"}, {"frequency_cm-1": 340, "symmetry": "B2 (∥ b)", "relative_intensity": 1, "raman_active": true, "kinetic_energy": "B 59%, H 40%", "motion": "shifts BH₄ groups"}, {"frequency_cm-1": 366, "symmetry": "A2", "relative_intensity": null, "raman_active": true, "kinetic_energy": "H 89%", "motion": "turns BH₄ groups"}, {"frequency_cm-1": 368, "symmetry": "A1 (∥ c)", "relative_intensity": 3, "raman_active": true, "kinetic_energy": "H 88%", "motion": "turns BH₄ groups"}, {"frequency_cm-1": 371, "symmetry": "B2 (∥ b)", "relative_intensity": 0, "raman_active": true, "kinetic_energy": "H 79%, B 20%", "motion": "turns BH₄ groups"}, {"frequency_cm-1": 373, "symmetry": "B1 (∥ a)", "relative_intensity": 0, "raman_active": true, "kinetic_energy": "H 84%, B 15%", "motion": "turns BH₄ groups"}, {"frequency_cm-1": 436, "symmetry": "B2 (∥ b)", "relative_intensity": 0, "raman_active": true, "kinetic_energy": "H 93%", "motion": "turns BH₄ groups"}, {"frequency_cm-1": 437, "symmetry": "A2", "relative_intensity": null, "raman_active": true, "kinetic_energy": "H 95%", "motion": "turns BH₄ groups"}, {"frequency_cm-1": 437, "symmetry": "A1 (∥ c)", "relative_intensity": 0, "raman_active": true, "kinetic_energy": "H 96%", "motion": "turns BH₄ groups"}, {"frequency_cm-1": 438, "symmetry": "B1 (∥ a)", "relative_intensity": 0, "raman_active": true, "kinetic_energy": "H 94%", "motion": "turns BH₄ groups"}, {"frequency_cm-1": 450, "symmetry": "A2", "relative_intensity": null, "raman_active": true, "kinetic_energy": "H 95%", "motion": "turns BH₄ groups"}, {"frequency_cm-1": 451, "symmetry": "A1 (∥ c)", "relative_intensity": 0, "raman_active": true, "kinetic_energy": "H 94%", "motion": "turns BH₄ groups"}, {"frequency_cm-1": 452, "symmetry": "B1 (∥ a)", "relative_intensity": 0, "raman_active": true, "kinetic_energy": "H 95%", "motion": "turns BH₄ groups"}, {"frequency_cm-1": 452, "symmetry": "B2 (∥ b)", "relative_intensity": 0, "raman_active": true, "kinetic_energy": "H 94%", "motion": "turns BH₄ groups"}, {"frequency_cm-1": 463, "symmetry": "A2", "relative_intensity": null, "raman_active": true, "kinetic_energy": "H 96%", "motion": "turns BH₄ groups"}, {"frequency_cm-1": 465, "symmetry": "B2 (∥ b)", "relative_intensity": 0, "raman_active": true, "kinetic_energy": "H 96%", "motion": "turns BH₄ groups"}, {"frequency_cm-1": 471, "symmetry": "A1 (∥ c)", "relative_intensity": 0, "raman_active": true, "kinetic_energy": "H 97%", "motion": "turns BH₄ groups"}, {"frequency_cm-1": 471, "symmetry": "B1 (∥ a)", "relative_intensity": 0, "raman_active": true, "kinetic_energy": "H 96%", "motion": "turns BH₄ groups"}, {"frequency_cm-1": 503, "symmetry": "B1 (∥ a)", "relative_intensity": 0, "raman_active": true, "kinetic_energy": "H 96%", "motion": "turns BH₄ groups"}, {"frequency_cm-1": 503, "symmetry": "A1 (∥ c)", "relative_intensity": 0, "raman_active": true, "kinetic_energy": "H 96%", "motion": "turns BH₄ groups"}, {"frequency_cm-1": 507, "symmetry": "A2", "relative_intensity": null, "raman_active": true, "kinetic_energy": "H 95%", "motion": "turns BH₄ groups"}, {"frequency_cm-1": 507, "symmetry": "B2 (∥ b)", "relative_intensity": 1, "raman_active": true, "kinetic_energy": "H 95%", "motion": "turns BH₄ groups"}, {"frequency_cm-1": 1074, "symmetry": "A1 (∥ c)", "relative_intensity": 2, "raman_active": true, "kinetic_energy": "H 84%, B 16%", "motion": "bends BH₄ groups"}, {"frequency_cm-1": 1075, "symmetry": "B1 (∥ a)", "relative_intensity": 0, "raman_active": true, "kinetic_energy": "H 84%, B 16%", "motion": "bends BH₄ groups"}, {"frequency_cm-1": 1076, "symmetry": "A2", "relative_intensity": null, "raman_active": true, "kinetic_energy": "H 84%, B 16%", "motion": "bends BH₄ groups"}, {"frequency_cm-1": 1076, "symmetry": "B2 (∥ b)", "relative_intensity": 3, "raman_active": true, "kinetic_energy": "H 84%, B 16%", "motion": "bends BH₄ groups"}, {"frequency_cm-1": 1089, "symmetry": "A1 (∥ c)", "relative_intensity": 0, "raman_active": true, "kinetic_energy": "H 85%, B 15%", "motion": "bends BH₄ groups"}, {"frequency_cm-1": 1089, "symmetry": "B1 (∥ a)", "relative_intensity": 4, "raman_active": true, "kinetic_energy": "H 84%, B 16%", "motion": "bends BH₄ groups"}, {"frequency_cm-1": 1090, "symmetry": "B2 (∥ b)", "relative_intensity": 4, "raman_active": true, "kinetic_energy": "H 85%, B 15%", "motion": "bends BH₄ groups"}, {"frequency_cm-1": 1090, "symmetry": "A2", "relative_intensity": null, "raman_active": true, "kinetic_energy": "H 84%, B 16%", "motion": "bends BH₄ groups"}, {"frequency_cm-1": 1092, "symmetry": "A1 (∥ c)", "relative_intensity": 7, "raman_active": true, "kinetic_energy": "H 84%, B 16%", "motion": "bends BH₄ groups"}, {"frequency_cm-1": 1094, "symmetry": "B1 (∥ a)", "relative_intensity": 1, "raman_active": true, "kinetic_energy": "H 85%, B 15%", "motion": "bends BH₄ groups"}, {"frequency_cm-1": 1096, "symmetry": "B2 (∥ b)", "relative_intensity": 6, "raman_active": true, "kinetic_energy": "H 85%, B 15%", "motion": "bends BH₄ groups"}, {"frequency_cm-1": 1097, "symmetry": "A2", "relative_intensity": null, "raman_active": true, "kinetic_energy": "H 85%, B 15%", "motion": "bends BH₄ groups"}, {"frequency_cm-1": 1098, "symmetry": "A1 (∥ c)", "relative_intensity": 1, "raman_active": true, "kinetic_energy": "H 84%, B 16%", "motion": "bends BH₄ groups"}, {"frequency_cm-1": 1099, "symmetry": "B1 (∥ a)", "relative_intensity": 5, "raman_active": true, "kinetic_energy": "H 84%, B 16%", "motion": "bends BH₄ groups"}, {"frequency_cm-1": 1099, "symmetry": "A2", "relative_intensity": null, "raman_active": true, "kinetic_energy": "H 85%, B 15%", "motion": "bends BH₄ groups"}, {"frequency_cm-1": 1102, "symmetry": "A1 (∥ c)", "relative_intensity": 0, "raman_active": true, "kinetic_energy": "H 85%, B 15%", "motion": "bends BH₄ groups"}, {"frequency_cm-1": 1102, "symmetry": "B1 (∥ a)", "relative_intensity": 2, "raman_active": true, "kinetic_energy": "H 85%, B 15%", "motion": "bends BH₄ groups"}, {"frequency_cm-1": 1102, "symmetry": "B2 (∥ b)", "relative_intensity": 0, "raman_active": true, "kinetic_energy": "H 85%, B 15%", "motion": "bends BH₄ groups"}, {"frequency_cm-1": 1103, "symmetry": "B2 (∥ b)", "relative_intensity": 0, "raman_active": true, "kinetic_energy": "H 85%, B 15%", "motion": "bends BH₄ groups"}, {"frequency_cm-1": 1104, "symmetry": "A2", "relative_intensity": null, "raman_active": true, "kinetic_energy": "H 85%, B 15%", "motion": "bends BH₄ groups"}, {"frequency_cm-1": 1144, "symmetry": "B2 (∥ b)", "relative_intensity": 3, "raman_active": true, "kinetic_energy": "H 86%", "motion": "bends BH₄ groups"}, {"frequency_cm-1": 1145, "symmetry": "A1 (∥ c)", "relative_intensity": 4, "raman_active": true, "kinetic_energy": "H 86%", "motion": "bends BH₄ groups"}, {"frequency_cm-1": 1145, "symmetry": "A2", "relative_intensity": null, "raman_active": true, "kinetic_energy": "H 86%", "motion": "bends BH₄ groups"}, {"frequency_cm-1": 1146, "symmetry": "B1 (∥ a)", "relative_intensity": 1, "raman_active": true, "kinetic_energy": "H 86%", "motion": "bends BH₄ groups"}, {"frequency_cm-1": 1174, "symmetry": "A1 (∥ c)", "relative_intensity": 0, "raman_active": true, "kinetic_energy": "H 84%, B 16%", "motion": "bends BH₄ groups"}, {"frequency_cm-1": 1174, "symmetry": "B1 (∥ a)", "relative_intensity": 13, "raman_active": true, "kinetic_energy": "H 84%, B 16%", "motion": "bends BH₄ groups"}, {"frequency_cm-1": 1179, "symmetry": "B2 (∥ b)", "relative_intensity": 9, "raman_active": true, "kinetic_energy": "H 85%, B 15%", "motion": "bends BH₄ groups"}, {"frequency_cm-1": 1180, "symmetry": "A2", "relative_intensity": null, "raman_active": true, "kinetic_energy": "H 85%", "motion": "bends BH₄ groups"}, {"frequency_cm-1": 1195, "symmetry": "A2", "relative_intensity": null, "raman_active": true, "kinetic_energy": "H 85%", "motion": "bends BH₄ groups"}, {"frequency_cm-1": 1195, "symmetry": "A1 (∥ c)", "relative_intensity": 18, "raman_active": true, "kinetic_energy": "H 85%", "motion": "bends BH₄ groups"}, {"frequency_cm-1": 1197, "symmetry": "B2 (∥ b)", "relative_intensity": 0, "raman_active": true, "kinetic_energy": "H 86%", "motion": "bends BH₄ groups"}, {"frequency_cm-1": 1200, "symmetry": "B1 (∥ a)", "relative_intensity": 0, "raman_active": true, "kinetic_energy": "H 86%", "motion": "bends BH₄ groups"}, {"frequency_cm-1": 1207, "symmetry": "A1 (∥ c)", "relative_intensity": 0, "raman_active": true, "kinetic_energy": "H 88%", "motion": "bends BH₄ groups"}, {"frequency_cm-1": 1208, "symmetry": "B1 (∥ a)", "relative_intensity": 10, "raman_active": true, "kinetic_energy": "H 88%", "motion": "bends BH₄ groups"}, {"frequency_cm-1": 1212, "symmetry": "B2 (∥ b)", "relative_intensity": 8, "raman_active": true, "kinetic_energy": "H 89%", "motion": "bends BH₄ groups"}, {"frequency_cm-1": 1212, "symmetry": "A2", "relative_intensity": null, "raman_active": true, "kinetic_energy": "H 89%", "motion": "bends BH₄ groups"}, {"frequency_cm-1": 1232, "symmetry": "A2", "relative_intensity": null, "raman_active": true, "kinetic_energy": "H 100%", "motion": "bends BH₄ groups"}, {"frequency_cm-1": 1232, "symmetry": "B2 (∥ b)", "relative_intensity": 0, "raman_active": true, "kinetic_energy": "H 100%", "motion": "bends BH₄ groups"}, {"frequency_cm-1": 1235, "symmetry": "A1 (∥ c)", "relative_intensity": 0, "raman_active": true, "kinetic_energy": "H 100%", "motion": "bends BH₄ groups"}, {"frequency_cm-1": 1235, "symmetry": "B1 (∥ a)", "relative_intensity": 0, "raman_active": true, "kinetic_energy": "H 100%", "motion": "bends BH₄ groups"}, {"frequency_cm-1": 1238, "symmetry": "B1 (∥ a)", "relative_intensity": 0, "raman_active": true, "kinetic_energy": "H 98%", "motion": "bends BH₄ groups"}, {"frequency_cm-1": 1238, "symmetry": "A1 (∥ c)", "relative_intensity": 0, "raman_active": true, "kinetic_energy": "H 98%", "motion": "bends BH₄ groups"}, {"frequency_cm-1": 1240, "symmetry": "B2 (∥ b)", "relative_intensity": 3, "raman_active": true, "kinetic_energy": "H 98%", "motion": "bends BH₄ groups"}, {"frequency_cm-1": 1240, "symmetry": "A2", "relative_intensity": null, "raman_active": true, "kinetic_energy": "H 98%", "motion": "bends BH₄ groups"}, {"frequency_cm-1": 1256, "symmetry": "B2 (∥ b)", "relative_intensity": 0, "raman_active": true, "kinetic_energy": "H 100%", "motion": "bends BH₄ groups"}, {"frequency_cm-1": 1256, "symmetry": "A2", "relative_intensity": null, "raman_active": true, "kinetic_energy": "H 100%", "motion": "bends BH₄ groups"}, {"frequency_cm-1": 1257, "symmetry": "A1 (∥ c)", "relative_intensity": 0, "raman_active": true, "kinetic_energy": "H 100%", "motion": "bends BH₄ groups"}, {"frequency_cm-1": 1257, "symmetry": "B1 (∥ a)", "relative_intensity": 0, "raman_active": true, "kinetic_energy": "H 100%", "motion": "bends BH₄ groups"}, {"frequency_cm-1": 1304, "symmetry": "A1 (∥ c)", "relative_intensity": 0, "raman_active": true, "kinetic_energy": "H 99%", "motion": "bends BH₄ groups"}, {"frequency_cm-1": 1304, "symmetry": "A2", "relative_intensity": null, "raman_active": true, "kinetic_energy": "H 99%", "motion": "bends BH₄ groups"}, {"frequency_cm-1": 1304, "symmetry": "B1 (∥ a)", "relative_intensity": 0, "raman_active": true, "kinetic_energy": "H 99%", "motion": "bends BH₄ groups"}, {"frequency_cm-1": 1305, "symmetry": "B2 (∥ b)", "relative_intensity": 2, "raman_active": true, "kinetic_energy": "H 99%", "motion": "bends BH₄ groups"}, {"frequency_cm-1": 1317, "symmetry": "A1 (∥ c)", "relative_intensity": 0, "raman_active": true, "kinetic_energy": "H 100%", "motion": "bends BH₄ groups"}, {"frequency_cm-1": 1317, "symmetry": "B2 (∥ b)", "relative_intensity": 3, "raman_active": true, "kinetic_energy": "H 100%", "motion": "bends BH₄ groups"}, {"frequency_cm-1": 1317, "symmetry": "B1 (∥ a)", "relative_intensity": 0, "raman_active": true, "kinetic_energy": "H 100%", "motion": "bends BH₄ groups"}, {"frequency_cm-1": 1318, "symmetry": "A2", "relative_intensity": null, "raman_active": true, "kinetic_energy": "H 100%", "motion": "bends BH₄ groups"}, {"frequency_cm-1": 1321, "symmetry": "A2", "relative_intensity": null, "raman_active": true, "kinetic_energy": "H 100%", "motion": "bends BH₄ groups"}, {"frequency_cm-1": 1321, "symmetry": "B2 (∥ b)", "relative_intensity": 0, "raman_active": true, "kinetic_energy": "H 100%", "motion": "bends BH₄ groups"}, {"frequency_cm-1": 1322, "symmetry": "A1 (∥ c)", "relative_intensity": 0, "raman_active": true, "kinetic_energy": "H 100%", "motion": "bends BH₄ groups"}, {"frequency_cm-1": 1322, "symmetry": "B1 (∥ a)", "relative_intensity": 0, "raman_active": true, "kinetic_energy": "H 100%", "motion": "bends BH₄ groups"}, {"frequency_cm-1": 2360, "symmetry": "A2", "relative_intensity": null, "raman_active": true, "kinetic_energy": "H 99%", "motion": "stretches B–H"}, {"frequency_cm-1": 2361, "symmetry": "B2 (∥ b)", "relative_intensity": 14, "raman_active": true, "kinetic_energy": "H 99%", "motion": "stretches B–H symmetrically"}, {"frequency_cm-1": 2362, "symmetry": "A1 (∥ c)", "relative_intensity": 0, "raman_active": true, "kinetic_energy": "H 99%", "motion": "stretches B–H symmetrically"}, {"frequency_cm-1": 2363, "symmetry": "B1 (∥ a)", "relative_intensity": 4, "raman_active": true, "kinetic_energy": "H 99%", "motion": "stretches B–H symmetrically"}, {"frequency_cm-1": 2363, "symmetry": "B2 (∥ b)", "relative_intensity": 0, "raman_active": true, "kinetic_energy": "H 99%", "motion": "stretches B–H"}, {"frequency_cm-1": 2364, "symmetry": "A2", "relative_intensity": null, "raman_active": true, "kinetic_energy": "H 99%", "motion": "stretches B–H symmetrically"}, {"frequency_cm-1": 2364, "symmetry": "A1 (∥ c)", "relative_intensity": 3, "raman_active": true, "kinetic_energy": "H 98%", "motion": "stretches B–H"}, {"frequency_cm-1": 2365, "symmetry": "B1 (∥ a)", "relative_intensity": 3, "raman_active": true, "kinetic_energy": "H 98%", "motion": "stretches B–H"}, {"frequency_cm-1": 2367, "symmetry": "A2", "relative_intensity": null, "raman_active": true, "kinetic_energy": "H 98%", "motion": "stretches B–H"}, {"frequency_cm-1": 2367, "symmetry": "A1 (∥ c)", "relative_intensity": 0, "raman_active": true, "kinetic_energy": "H 98%", "motion": "stretches B–H"}, {"frequency_cm-1": 2368, "symmetry": "B1 (∥ a)", "relative_intensity": 5, "raman_active": true, "kinetic_energy": "H 98%", "motion": "stretches B–H"}, {"frequency_cm-1": 2368, "symmetry": "B2 (∥ b)", "relative_intensity": 4, "raman_active": true, "kinetic_energy": "H 99%", "motion": "stretches B–H"}, {"frequency_cm-1": 2391, "symmetry": "B2 (∥ b)", "relative_intensity": 100, "raman_active": true, "kinetic_energy": "H 91%", "motion": "stretches B–H antisymmetrically"}, {"frequency_cm-1": 2392, "symmetry": "A1 (∥ c)", "relative_intensity": 4, "raman_active": true, "kinetic_energy": "H 92%", "motion": "stretches B–H antisymmetrically"}, {"frequency_cm-1": 2392, "symmetry": "B1 (∥ a)", "relative_intensity": 69, "raman_active": true, "kinetic_energy": "H 91%", "motion": "stretches B–H antisymmetrically"}, {"frequency_cm-1": 2394, "symmetry": "A2", "relative_intensity": null, "raman_active": true, "kinetic_energy": "H 91%", "motion": "stretches B–H antisymmetrically"}, {"frequency_cm-1": 2396, "symmetry": "B1 (∥ a)", "relative_intensity": 2, "raman_active": true, "kinetic_energy": "H 92%", "motion": "stretches B–H antisymmetrically"}, {"frequency_cm-1": 2396, "symmetry": "A2", "relative_intensity": null, "raman_active": true, "kinetic_energy": "H 91%", "motion": "stretches B–H antisymmetrically"}, {"frequency_cm-1": 2397, "symmetry": "A1 (∥ c)", "relative_intensity": 71, "raman_active": true, "kinetic_energy": "H 91%", "motion": "stretches B–H antisymmetrically"}, {"frequency_cm-1": 2399, "symmetry": "B2 (∥ b)", "relative_intensity": 41, "raman_active": true, "kinetic_energy": "H 91%", "motion": "stretches B–H antisymmetrically"}, {"frequency_cm-1": 2403, "symmetry": "A2", "relative_intensity": null, "raman_active": true, "kinetic_energy": "H 91%", "motion": "stretches B–H antisymmetrically"}, {"frequency_cm-1": 2404, "symmetry": "A1 (∥ c)", "relative_intensity": 27, "raman_active": true, "kinetic_energy": "H 91%", "motion": "stretches B–H antisymmetrically"}, {"frequency_cm-1": 2406, "symmetry": "A1 (∥ c)", "relative_intensity": 23, "raman_active": true, "kinetic_energy": "H 91%", "motion": "stretches B–H antisymmetrically"}, {"frequency_cm-1": 2407, "symmetry": "B2 (∥ b)", "relative_intensity": 10, "raman_active": true, "kinetic_energy": "H 91%", "motion": "stretches B–H antisymmetrically"}, {"frequency_cm-1": 2408, "symmetry": "B1 (∥ a)", "relative_intensity": 28, "raman_active": true, "kinetic_energy": "H 91%", "motion": "stretches B–H antisymmetrically"}, {"frequency_cm-1": 2412, "symmetry": "B1 (∥ a)", "relative_intensity": 0, "raman_active": true, "kinetic_energy": "H 91%", "motion": "stretches B–H antisymmetrically"}, {"frequency_cm-1": 2413, "symmetry": "A1 (∥ c)", "relative_intensity": 15, "raman_active": true, "kinetic_energy": "H 91%", "motion": "stretches B–H antisymmetrically"}, {"frequency_cm-1": 2415, "symmetry": "A2", "relative_intensity": null, "raman_active": true, "kinetic_energy": "H 91%", "motion": "stretches B–H antisymmetrically"}, {"frequency_cm-1": 2418, "symmetry": "B2 (∥ b)", "relative_intensity": 0, "raman_active": true, "kinetic_energy": "H 91%", "motion": "stretches B–H antisymmetrically"}, {"frequency_cm-1": 2420, "symmetry": "B1 (∥ a)", "relative_intensity": 5, "raman_active": true, "kinetic_energy": "H 90%", "motion": "stretches B–H antisymmetrically"}, {"frequency_cm-1": 2421, "symmetry": "A1 (∥ c)", "relative_intensity": 9, "raman_active": true, "kinetic_energy": "H 90%", "motion": "stretches B–H antisymmetrically"}, {"frequency_cm-1": 2422, "symmetry": "B2 (∥ b)", "relative_intensity": 3, "raman_active": true, "kinetic_energy": "H 90%", "motion": "stretches B–H antisymmetrically"}, {"frequency_cm-1": 2422, "symmetry": "B1 (∥ a)", "relative_intensity": 54, "raman_active": true, "kinetic_energy": "H 90%", "motion": "stretches B–H antisymmetrically"}, {"frequency_cm-1": 2426, "symmetry": "A2", "relative_intensity": null, "raman_active": true, "kinetic_energy": "H 91%", "motion": "stretches B–H antisymmetrically"}, {"frequency_cm-1": 2429, "symmetry": "A1 (∥ c)", "relative_intensity": 2, "raman_active": true, "kinetic_energy": "H 90%", "motion": "stretches B–H antisymmetrically"}, {"frequency_cm-1": 2430, "symmetry": "B1 (∥ a)", "relative_intensity": 2, "raman_active": true, "kinetic_energy": "H 91%", "motion": "stretches B–H antisymmetrically"}, {"frequency_cm-1": 2433, "symmetry": "B2 (∥ b)", "relative_intensity": 3, "raman_active": true, "kinetic_energy": "H 91%", "motion": "stretches B–H antisymmetrically"}, {"frequency_cm-1": 2436, "symmetry": "A2", "relative_intensity": null, "raman_active": true, "kinetic_energy": "H 91%", "motion": "stretches B–H antisymmetrically"}, {"frequency_cm-1": 2441, "symmetry": "B2 (∥ b)", "relative_intensity": 2, "raman_active": true, "kinetic_energy": "H 91%", "motion": "stretches B–H antisymmetrically"}, {"frequency_cm-1": 2442, "symmetry": "A1 (∥ c)", "relative_intensity": 16, "raman_active": true, "kinetic_energy": "H 91%", "motion": "stretches B–H antisymmetrically"}, {"frequency_cm-1": 2443, "symmetry": "A2", "relative_intensity": null, "raman_active": true, "kinetic_energy": "H 91%", "motion": "stretches B–H antisymmetrically"}, {"frequency_cm-1": 2444, "symmetry": "A2", "relative_intensity": null, "raman_active": true, "kinetic_energy": "H 91%", "motion": "stretches B–H antisymmetrically"}, {"frequency_cm-1": 2445, "symmetry": "B2 (∥ b)", "relative_intensity": 10, "raman_active": true, "kinetic_energy": "H 91%", "motion": "stretches B–H antisymmetrically"}, {"frequency_cm-1": 2446, "symmetry": "A2", "relative_intensity": null, "raman_active": true, "kinetic_energy": "H 91%", "motion": "stretches B–H antisymmetrically"}, {"frequency_cm-1": 2446, "symmetry": "B1 (∥ a)", "relative_intensity": 2, "raman_active": true, "kinetic_energy": "H 91%", "motion": "stretches B–H antisymmetrically"}, {"frequency_cm-1": 2447, "symmetry": "A1 (∥ c)", "relative_intensity": 0, "raman_active": true, "kinetic_energy": "H 91%", "motion": "stretches B–H antisymmetrically"}, {"frequency_cm-1": 2448, "symmetry": "B2 (∥ b)", "relative_intensity": 4, "raman_active": true, "kinetic_energy": "H 91%", "motion": "stretches B–H antisymmetrically"}, {"frequency_cm-1": 2449, "symmetry": "B1 (∥ a)", "relative_intensity": 0, "raman_active": true, "kinetic_energy": "H 91%", "motion": "stretches B–H antisymmetrically"}]}, "ground_state": {"method": "r²SCAN", "program": "dft", "energy_above_hull_meV_per_atom": 0, "magnetic_order": "none"}, "notes_on_the_results": {"notes": ["The Born charges, as means over directions and each element's atoms, are 1.19 for K, 2.32 for Sr, 0.17 for B and −0.34 for H. A line's dipole needn't follow from the mean Born charges, since their principal values run from −0.66 to −0.12 for H.", "The lowest vibration at Γ, at 40 cm⁻¹, is too near zero to tell whether the crystal would distort.", "The remaining notes are on the crystal's structure and ground state.", "The crystal's relaxation moved far from the starting structure."]}, "run_times": {"this_property": ["r²SCAN DFPT Γ-point phonons, permittivity and Born charges with their ground state (68 atoms, 18 k-points, further k-points of its own for the field's response): 3.0 min on 16 vCPUs (AMD EPYC)."]}}